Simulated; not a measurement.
{"formula": "MgGeO3", "space_group": "Pbca", "property": "band gap under pressure", "method": {"name": "r²SCAN, from cells of slightly less and more volume with the shape and atoms relaxed, at 0 K", "program": "dft", "known_error": "In our tests of r²SCAN on nine mostly stiff crystals without moments, the gap's dE/d ln V was on average 1.0 eV from the measured one and its dE/dP 7 meV per GPa, though a soft crystal's error per GPa can be many times that."}, "notes": ["The remaining notes are on the crystal's structure and ground state.", "A real form can lie above another if it is made at high pressure or temperature. DFT can also misrank two forms, as r²SCAN puts rutile above anatase, and hcp Co above bcc.", "The gap in r²SCAN is typically 20 to 30% too narrow, by our tests."], "caution": "The crystal's structure or ground state is in some doubt; see the notes after the results.", "structure": {"cell": {"a": 5.344, "b": 18.852, "c": 8.947}, "sites": [["Mg", "8c", 0.1506, 0.1233, 0.1569], ["Mg", "8c", 0.1583, 0.1222, 0.5115], ["Ge", "8c", 0.0406, 0.7293, 0.6547], ["Ge", "8c", 0.1939, 0.0278, 0.8398], ["O", "8c", 0.0195, 0.6791, 0.1596], ["O", "8c", 0.0335, 0.6871, 0.4853], ["O", "8c", 0.1283, 0.5557, 0.678], ["O", "8c", 0.1616, 0.1931, 0.7085], ["O", "8c", 0.1696, 0.5696, 0.988], ["O", "8c", 0.184, 0.5647, 0.3379]], "relaxed_in": "r²SCAN", "starting_structure": "a calculated one from the Materials Project"}, "values": {"gap_slope_with_pressure_meV_per_GPa": 33.7, "gap_slope_with_log_volume_eV": -3.97, "least_direct_gap_slope_with_log_volume_eV": -3.97, "hydrostatic_bulk_modulus_GPa": 118}, "measured": ["Measured on MgGeO3 (ilmenite, R-3): bulk modulus 195 GPa.", "Measured on MgGeO3 (R-3): bulk modulus 180 GPa (single crystal, high-pressure single-crystal X-ray diffraction).", "Measured on MgGeO3 (ilmenite, R-3): bulk modulus 187 GPa."], "ground_state": {"method": "r²SCAN", "program": "dft", "energy_above_hull_meV_per_atom": 6, "band_gap_eV": 3.84, "magnetic_order": "none"}, "notes_on_the_results": {"notes": ["With 2% less and more volume (steps of 0.02 in ln V), and the shape and atoms relaxed, the pressure changes by +2.49 and −2.22 GPa, which is a bulk modulus of 118 GPa. Each 1% of volume changes a by 0.32%, b by 0.26% and c by 0.42%.", "The r²SCAN gap changes by +84 meV when squeezed and by −75 meV when stretched, so dE/d ln V is −3.97 eV and dE/dP is 33.7 meV per GPa.", "The gap stays direct, so the least direct gap has nearly the same slope.", "The remaining notes are on the crystal's structure and ground state.", "The crystal lies 6 meV per atom above another structure of this formula, a measured one (COD 9000963) in space group C2/c."]}, "run_times": {"this_property": ["r²SCAN relaxation in a fixed cell, 6 runs (80 atoms, 48 k-points): from 42 s (2 steps) to 81 s (5 steps) on 16 vCPUs (AMD EPYC), summing to 5.7 min.", "r²SCAN single point with band energies, 3 runs (80 atoms, 12 k-points, bands at 31 k-points): 22 to 47 s each on 16 vCPUs (AMD EPYC), summing to 1.7 min.", "Together these used 2.0 vCPU-hours."]}}